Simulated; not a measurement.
{"formula": "C10H4F2", "space_group": "P2_1/c", "property": "band gap under pressure", "method": {"name": "r²SCAN+rVV10, from cells of slightly less and more volume with the shape and atoms relaxed, at 0 K", "program": "dft", "known_error": "In our tests of r²SCAN on nine mostly stiff crystals without moments, the gap's dE/d ln V was on average 1.0 eV from the measured one and its dE/dP 7 meV per GPa, though a soft crystal's error per GPa can be many times that."}, "notes": ["Its molecules, chains or layers are only weakly bound to one another, so the modulus, and any slope per GPa, is rough.", "The remaining notes are on the crystal's structure and ground state.", "In a crystal of molecules, the gap in r²SCAN+rVV10 was typically 35 to 45% narrower than by G₀W₀ in our tests."], "values": {"gap_slope_with_pressure_meV_per_GPa": -88.1, "gap_slope_with_log_volume_eV": 1.07, "least_direct_gap_slope_with_log_volume_eV": 1.07, "hydrostatic_bulk_modulus_GPa": 12.1}, "structure": {"cell": {"a": 3.73, "b": 5.765, "c": 16.059, "beta": 95.36}, "sites": [["C", "4e", 0.01, 0.0515, 0.4174], ["C", "4e", 0.1534, 0.2082, 0.476], ["C", "4e", 0.1474, 0.1583, 0.5613], ["C", "4e", 0.2991, 0.1896, 0.124], ["C", "4e", 0.4331, 0.0607, 0.1774], ["H", "4e", 0.2726, 0.133, 0.9554], ["H", "4e", 0.4506, 0.0546, 0.7756], ["F", "4e", 0.0221, 0.1006, 0.336]], "relaxed_in": "r²SCAN+rVV10", "starting_structure": "a measured one from the Crystallography Open Database"}, "ground_state": {"method": "r²SCAN+rVV10", "program": "dft", "energy_above_hull_meV_per_atom": 516, "band_gap_eV": 2.96, "magnetic_order": "none"}, "notes_on_the_results": {"notes": ["With 2% less and more volume (steps of 0.02 in ln V), and the shape and atoms relaxed, the pressure changes by +0.26 and −0.22 GPa, which is a bulk modulus of 12.1 GPa. Each 1% of volume changes a by 0.51%, b by 0.31% and c by 0.18%, and the angles too.", "The r²SCAN+rVV10 gap changes by −22 meV when squeezed and by +21 meV when stretched, so dE/d ln V is 1.07 eV and dE/dP is −88.1 meV per GPa.", "The gap stays direct, so the least direct gap has nearly the same slope.", "The remaining notes are on the crystal's structure and ground state.", "Its volume ends 6% smaller than in the measured structure from which it began. The calculation leaves out thermal and zero-point expansion."]}, "run_times": {"this_property": ["r²SCAN+rVV10 relaxation in a fixed cell, 9 runs (32 atoms, 120 k-points): from 13 s (1 step) to 43 s (7 steps) on 16 vCPUs, summing to 4.4 min.", "r²SCAN+rVV10 single point with band energies, 3 runs (32 atoms, bands at 44 k-points): from 6 s (30 k-points) to 14 s (24 k-points) on 16 vCPUs, summing to 28 s.", "Together these used 78 vCPU-minutes."]}}